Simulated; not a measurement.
{"material": "amorphous Ta₆₀Hf₄₀ oxide", "nominal_atomic_percent": {"Hf": 12.12, "O": 69.7, "Ta": 18.18}, "how_its_cells_were_made": "The learned potential PET-MAD-S 1.6 cooled 6 melts of about 99 atoms (starting temperature 4300 to 4500 K) at 95 to 99 K/ps, with its pressure corrected to DFT's, to 45% of their starting temperature, and then to 300 K in a few ps. VASP, in r²SCAN+rVV10 without spin, then relaxed each glass's atoms and volume at 0 K. Springs kept the hot anions from pairing. So fast a quench leaves more disorder than a real glass has, and the composition may really crystallise or unmix.", "cell": "Number 5 of 6. One cell's values scatter about the glass's.", "atoms_in_the_cell": {"Hf": 12, "O": 69, "Ta": 18}, "structure": {"method": "A learned potential's quench, last relaxed in r²SCAN+rVV10 by our DFT code.", "cubic_cell_side_angstrom": 10.949, "positions_angstrom": {"Hf": [[3.58, 2.58, 7.4], [2.11, 4.93, 10.21], [8.42, 4.8, 4.02], [9.36, 8.43, 4.97], [6.7, 6.58, 9.44], [9.94, 7.31, 10.15], [3.4, 10.46, 9.91], [9.57, 1.05, 2.7], [8.51, 9.58, 8.12], [6.6, 0.91, 5.29], [4.93, 3.15, 10.43], [10.35, 4.12, 0.79]], "O": [[10.79, 1.89, 6.63], [1.4, 7.95, 6.53], [2.43, 2.68, 5.78], [6.16, 6.89, 0.45], [2.16, 6.24, 8.66], [2.54, 1.64, 3.14], [0.3, 5.92, 10.72], [7.91, 8.3, 6.52], [9.03, 7.57, 1.03], [4.34, 1.35, 9.15], [0.86, 10.55, 5.49], [0.73, 4.23, 7.32], [6.83, 5.98, 2.71], [5.51, 10.48, 10.19], [7.98, 8.11, 9.38], [6.93, 4.31, 5.24], [6.11, 1.59, 0.53], [0.57, 3.52, 9.99], [0.3, 10.86, 2.14], [3.41, 3.72, 9.17], [8.46, 1.46, 4.66], [9.84, 3.85, 4.97], [8.57, 5.69, 9.98], [9.15, 10.82, 0.81], [10.15, 9.33, 9.57], [8.66, 3.3, 10.92], [9.54, 10.29, 4.15], [10.58, 0.86, 9.62], [1.91, 1.78, 8.22], [0.19, 8.0, 4.02], [4.1, 7.36, 2.22], [2.41, 9.61, 2.63], [1.57, 6.65, 2.31], [6.2, 9.8, 7.75], [5.92, 6.83, 5.23], [3.83, 5.39, 0.27], [3.6, 2.63, 0.92], [6.18, 9.98, 5.01], [3.33, 8.71, 10.86], [6.65, 9.33, 1.31], [9.42, 6.39, 4.74], [6.66, 2.43, 8.99], [10.34, 6.86, 8.12], [0.68, 8.62, 0.53], [3.13, 10.58, 4.87], [1.52, 4.24, 1.16], [5.65, 2.02, 3.86], [5.83, 3.94, 1.3], [2.8, 10.12, 8.07], [8.04, 0.46, 6.9], [0.09, 1.49, 4.22], [7.49, 0.74, 2.28], [7.8, 0.08, 9.52], [5.68, 7.05, 7.75], [8.13, 3.24, 2.72], [7.94, 8.31, 3.56], [9.33, 3.16, 8.24], [1.05, 5.61, 5.39], [7.42, 5.2, 7.77], [6.11, 4.66, 9.82], [1.23, 4.04, 3.65], [9.97, 5.29, 2.47], [1.81, 0.12, 10.84], [9.93, 9.72, 6.69], [4.03, 8.56, 6.19], [5.32, 1.39, 6.83], [10.52, 2.41, 1.67], [3.96, 4.63, 2.97], [4.55, 4.31, 6.82]], "Ta": [[7.45, 7.68, 1.91], [0.32, 6.17, 3.65], [2.43, 8.2, 1.51], [5.92, 8.49, 6.19], [6.11, 0.6, 8.55], [0.69, 3.47, 5.46], [9.84, 0.49, 5.72], [4.99, 5.79, 1.74], [0.17, 2.3, 8.6], [6.01, 5.37, 6.49], [2.42, 9.54, 6.34], [7.17, 10.87, 0.46], [1.61, 0.15, 3.72], [0.91, 6.26, 7.32], [6.52, 2.46, 2.29], [0.03, 10.42, 0.09], [2.66, 3.4, 2.39], [8.0, 3.87, 9.28]]}}, "density": {"method": "The volume that VASP's r²SCAN+rVV10 gave after the learned potential's quench.", "known_error": "It was 4% from the measured density (root mean square) in 45 oxide glasses and dense films.", "g_per_cm3": 8.23}, "thermal_conductivity": {"method": "Calculated by the harmonic theory of Allen and Feldman, in r²SCAN+rVV10 without spin, by our plane-wave PAW DFT code. That relaxed the cell's atoms again at its volume, to 0.003 eV/Å, and found its force constants by perturbation theory, at 500 eV and Γ. They were interpolated to 4×4×4 wavevectors, with the long-ranged forces of the Born charges. A mode's diffusivity sums its couplings to the others by the heat flux, and we gave that sum's delta function a Gaussian's standard deviation of 1.1 meV, which is four spacings of the lower half of the modes. The modes have Bose–Einstein statistics, and the structure is frozen at every temperature. Anharmonicity, the long free paths of sound waves, any electrons' heat and a film's interfaces are left out.", "known_error": "It usually reads low, and it failed its check on films. For about 55 bulk oxide glasses at room temperature, it gave a median 0.8 of the measured value, and 0.65 to 1.1 for eight in ten. About a quarter of those were measured as diffusivities, which we multiplied by our own heat capacities. For 19 oxide and nitride films the median was 0.8 too, but that range was 0.5 to 1.6, and it predicted the changes between one laboratory's films no better than assuming none. In–Zn and In–Ga–Zn oxides read 0.45 to 0.75, and no oxide of Hf or Zr could be checked. Other temperatures are nearly unchecked, and the cold values can be much lower still, as Si₃N₄'s was at 100 K.", "at_300_k_w_per_m_k": 0.712, "along_x_y_and_z_at_300_k_w_per_m_k": [0.686, 0.726, 0.725], "by_temperature_w_per_m_k": {"100 K": 0.36, "150 K": 0.487, "200 K": 0.584, "250 K": 0.657, "300 K": 0.712, "400 K": 0.785, "500 K": 0.827, "600 K": 0.853}}, "dielectric_response": {"method": "Perturbation theory in r²SCAN+rVV10 by our DFT code, on a shifted 2×2×2 mesh, with the ions' part from the harmonic modes at Γ. One soft mode can dominate that part in a cell.", "known_error": "These weren't themselves checked against measurements. In 356 oxide cells both constants were a median 2% above those of a method in VASP, whose static constant erred by about 25% against measured oxides. That one was 1.6 to 1.8 times too high for five of nine films with much La or Zr, and only 0.4 to 0.6 of the four highest measured constants, those of Nb₂O₅, SrTa₂O₆, LaLuO₃ and a bismuth borate.", "electronic_dielectric_constant": 4.34, "static_dielectric_constant": 19.3, "mean_born_charges_e": {"Hf": 5.26, "O": -2.49, "Ta": 6.02}}, "run_times": ["r²SCAN+rVV10 relaxation, perturbation theory with a field and Allen–Feldman sums in our DFT code (99 atoms): 713 s on 16 vCPUs (AMD EPYC)."]}